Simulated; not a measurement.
{"formula": "Na2MnAuBr6", "space_group": "P1", "property": "magnetic ground state among collinear orders", "method": {"name": "r²SCAN+U+rVV10 (U = 1.7 eV on Mn)", "program": "dft", "known_error": "On oxides and halides with a U in our tests, it told rightly whether a magnet has a net moment or is an antiferromagnet in 158 of 184, missed measured ordered moments by 0.3 μB on average, and gave an order to 10 of 11 that really have none. Its competing phases and elements may have used any of our builds. Put on one zero, their energies agreed within 0.13 meV per atom in nine of ten, but about one magnetic run in fifty ended in another state."}, "notes": ["The moments are spins alone, and a site's is that within a sphere whose radius is about 0.4 of its atom's shortest bond.", "A label such as Br1 counts that element's sites, in the structure's order.", "The values with spin–orbit coupling rest on a further run, with no atom moved and the spins started along c. All the others leave it out.", "In our tests on five chlorides and bromides, the gap in r²SCAN with a U was up to 1.5 eV too narrow."], "caution": "Some of these results are doubtful; see the notes after them.", "values": {"magnetic_order": "ferromagnetic", "kind_of_order_is_decided_in_this_method": true, "net_moment_μB_per_formula_unit": 4.0, "magnetisation_T": 0.17, "site_moments_μB": {"Mn": 4.15, "Au": -0.09, "Br1": -0.09, "Br3": -0.04, "Br4": -0.06, "Br6": -0.07}, "with_spin_orbit": {"sizes_of_spin_moments_μB": {"Mn": 4.16}, "net_spin_moment_μB_per_formula_unit": 4.03}, "without_it_on_the_same_k_points": {"sizes_of_spin_moments_μB": {"Mn": 4.15}, "net_spin_moment_μB_per_formula_unit": 4.0}, "list_of_orders": [{"order": "parallel spins", "energy_meV_per_magnetic_atom": 0}, {"order": "spins opposed in half of the Mn–Mn pairs at 6.94 Å, half at 7.08 Å and none at 7.22 Å", "energy_meV_per_magnetic_atom": 2.0}, {"order": "spins opposed in all of the Mn–Mn pairs at 6.94 Å, none at 7.08 Å and none at 7.22 Å", "energy_meV_per_magnetic_atom": 2.6}, {"order": "spins opposed in all of the Mn–Mn pairs at 6.94 Å, none at 7.08 Å and all at 7.22 Å", "energy_meV_per_magnetic_atom": 3.9}]}, "structure": {"cell": {"a": 7.082, "b": 6.935, "c": 7.221, "alpha": 65.2, "beta": 63.85, "gamma": 65.12}, "sites": [["Na", "1a", 0, 0, 0], ["Na", "1a", 0.4255, 0.4837, 0.5896], ["Mn", "1a", 0.6549, 0.6854, 0.9433], ["Au", "1a", 0.2316, 0.1313, 0.2422], ["Br", "1a", 0.3172, 0.5576, 0.191], ["Br", "1a", 0.4206, 0.0392, 0.7316], ["Br", "1a", 0.5938, 0.8704, 0.2356], ["Br", "1a", 0.7771, 0.4243, 0.7296], ["Br", "1a", 0.854, 0.306, 0.2478], ["Br", "1a", 1.0007, 0.7973, 0.7222]], "relaxed_in": "r²SCAN+U+rVV10 (U = 1.7 eV on Mn)", "starting_structure": "a calculated one from the Alexandria database"}, "ground_state": {"method": "r²SCAN+U+rVV10", "program": "dft", "energy_above_hull_meV_per_atom": 123}, "notes_on_the_results": {"notes": ["By their coarse meshes of k-points, the list's energies can be several meV off.", "The crystal's relaxation moved far from the starting structure.", "This is the lowest state found from 13 collinear starts. The list's distances and energies, per Mn, are from rougher runs with fewer k-points, on the structure relaxed from parallel spins. With the full k-points, and relaxed only where that promised a gain, the best other state of short period (spins opposed in all of the pairs at 6.94 Å, none at 7.08 Å and none at 7.22 Å) lies 3.9 meV per Mn higher. An order that turns over less often, as with two layers up and two down, or unevenly, as with one spin in four, lies closer to parallel spins, at +2.1 meV per Mn with the full k-points, but isn't counted as the best other state. The list leaves out further states, from +4.6 up.", "The electrons with a U may settle in several states, and this is the lowest that a search found in this cell."]}}